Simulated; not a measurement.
{"property": "XPS core-level shifts at a defect", "host": "zinc-blende GaAs", "formula": "GaAs", "space_group": "F-43m", "defect": "Zn on a site of Ga next to an interstitial H", "symbol": "Zn_Ga–H_i(0)", "charge": 0, "series": ["Core-level shifts of Zn in zinc-blende GaAs", "Core-level shifts of the host's atoms around a guest on a site of Ga next to an interstitial H in zinc-blende GaAs"], "method": "Every value is calculated by DFT, and not measured, in the plane-wave PAW program VASP 6.6.1. The cell has 216 sites, on a lattice from r²SCAN in our DFT code, with one mean-value k-point, a cutoff of 410 eV, a finer grid for the density than usual and the PAW files As_GW, Ga_GW, H and Zn. The start is the lowest state of this charge in an earlier search of many sites, shapes and spins, in r²SCAN and HSE06. Its relaxation is in the meta-GGA r²SCAN, as a closed shell. That state's bonds, charges and core levels are used to choose at most three atoms, within 5.5 Å of the defect. On that structure, r²SCAN, the screened hybrid HSE06 and the GGA PBEsol give each one's binding energy as the difference of two total energies (ΔSCF), without and with a whole core hole. Its electron leaves the cell, the valence electrons relax, and the atoms and the other core electrons are held. The hole has no spin, and there is no spin–orbit coupling. Such an energy holds a constant of the PAW file, so only its shift is given, from a reference in the same supercell. Our own code aligns each cell with the perfect one by its far atoms' core levels, and takes out the potential of a charged defect's images, as Kumagai and Oba's point charges (Phys. Rev. B 89, 195205) in the crystal's calculated static permittivity. Bader charges are from critic2, with the smooth valence density summed in the whole density's basins, so they can differ from all-electron ones. The warm-ups start from neutral atoms' density, which in a charged cell draws a harmless warning from VASP's mixer (BRMIX).", "definitions": "A positive shift is to a higher binding energy. It's that between two peaks of one sample, with one Fermi level, in the limit of few defects. A defect that moves the Fermi level also moves all the peaks together, which isn't counted. A charged defect's own potential is counted, with no screening by free carriers or by a nearby defect of the other sign. The initial-state part is from the Kohn–Sham core level in the ground state, and the screening part is the rest, which is negative where the electrons screen the hole better than at the reference. The final state is the one that an SCF with a closed shell reached, and there are no satellites, widths or intensities. Few atoms lie beside a dilute defect, so a shift doesn't show that its peak could be seen. A small v is a vacancy.", "lab_check": "This method missed its lab check, whose mark was a mean miss of 25%. On 36 shifts of a host's atom with one or two known bonds changed, r²SCAN's mean miss was 0.63 eV, or 56% of the measured shifts' mean size (59% in HSE06 and 52% in PBEsol). Of the 34 that were measured at 0.3 eV or more, it gave 33 the right sign and 1 almost no shift, but it gave the smaller shift of Si–H in silicon the wrong sign. All are lines of O, C, Si, Ge or As, so no metal's line was checked, and none was measured at a lone defect in a bulk crystal. They are of the same bond at a surface, at an interface or in a film, where its strain, screening and charge differ. Our shift was too large in 13 of the 14 where our defect was charged (mostly O–H), and too small in 15 of the 22 where it was neutral. On 6 shifts between two forms of a guest, mostly in heavily doped or implanted samples, r²SCAN's mean miss was 2.55 eV (89%), with every sign right. Most of that miss is from two shifts in SiO₂ between forms of opposite charge, which it made about 2.5 times too large.", "known_error": "In our tests in r²SCAN, a cell about twice as large moved 35 shifts at 16 charged defects by a mean 0.02 eV (1.5% of their mean size) and at most 0.08, and 12 shifts at 6 neutral ones by a mean 0.04 eV (6%) and at most 0.15, at a deep defect in silicon. A cutoff of 600 eV with harder PAW files for the light elements moved 20 shifts by a mean 0.01 eV (0.7%). Like atoms' core levels in the perfect cells differ by up to 0.04 eV, and mostly by under 0.01, so a shift of under 0.1 eV means little. Searching 61 defects again, with three times the random moves, found a lower state at 7 of their 183 stable charges (4%).", "notes": ["H has no core level.", "With one k-point, atoms that should be alike beside a deep defect in silicon can differ in their places and shifts, and the most shifted of them is the one given. This host's narrow gap probably gives it the same error.", "This PAW file for As freezes the shallow 3d shell that holds the hole, which can put its shifts off, above all beside O or F. "], "lines": [{"line": "Zn 2p", "atom": "Zn1", "which": "the defect's own Zn", "neighbours_in_r²SCAN": "1 H at 1.87 Å and 3 As at 2.38 to 2.39 Å", "Bader_charge_in_r²SCAN_e": 0.54, "against": "the line of Zn_Ga(-1) in the same crystal", "shift_eV": {"r²SCAN": 0.77, "HSE06": 0.78, "PBEsol": 0.7}, "agreement_between_methods": "The three methods agree on the sign. They span 0.08 eV, or 11% of their mean size.", "parts_in_r²SCAN_eV": {"initial_state": 0.75, "screening": 0.02}, "alignment_and_images_included_in_r²SCAN_eV": 0.18, "reference_sites_in_r²SCAN": [{"neighbours": "4 As at 2.44 Å", "Bader_charge_e": 0.55}]}, {"line": "As 3d", "atom": "As3", "which": "an As that is bonded to H, and is on or near a site of its own, 1.5 Å from the nearest part of the defect", "neighbours_in_r²SCAN": "1 H at 1.52 Å and 3 Ga at 2.46 Å", "Bader_charge_in_r²SCAN_e": -0.23, "against": "the line of As in the perfect crystal", "shift_eV": {"r²SCAN": 0.56, "HSE06": 0.58, "PBEsol": 0.47}, "agreement_between_methods": "The three methods agree on the sign. They span 0.11 eV, or 20% of their mean size.", "parts_in_r²SCAN_eV": {"initial_state": 0.42, "screening": 0.14}, "alignment_and_images_included_in_r²SCAN_eV": -0.01, "reference_sites_in_r²SCAN": [{"neighbours": "4 Ga at 2.45 Å", "Bader_charge_e": -0.67}]}, {"line": "As 3d", "atom": "As4", "which": "of the As at and around the defect, the one with the largest negative initial-state shift, which is on or near a site of its own, 2.4 Å from the nearest part of the defect", "neighbours_in_r²SCAN": "1 Zn at 2.38 Å and 3 Ga at 2.44 Å", "Bader_charge_in_r²SCAN_e": -0.69, "against": "the line of As in the perfect crystal", "shift_eV": {"r²SCAN": -0.2, "HSE06": -0.21, "PBEsol": -0.17}, "agreement_between_methods": "The three methods agree on the sign. They span 0.04 eV, or 21% of their mean size.", "parts_in_r²SCAN_eV": {"initial_state": -0.23, "screening": 0.03}, "alignment_and_images_included_in_r²SCAN_eV": -0.01, "reference_sites_in_r²SCAN": [{"neighbours": "4 Ga at 2.45 Å", "Bader_charge_e": -0.67}]}], "structure_in_r²SCAN": {"shape": "One Zn lies 0.56 Å from a 4-fold site of Ga, with 1 H at 1.87 Å and 3 As at 2.38 to 2.39 Å. One H lies between the sites, with 1 As at 1.52 Å. Those two atoms are 1.87 Å apart.", "largest_force_eV_per_Å": 0.03, "triplet_above_the_closed_shell_at_this_structure_and_k_point_eV": 1.56, "nearest_and_most_shifted_atoms": {"columns": "atom, x, y and z (Å from the defect's middle), Bader charge (e), and initial-state shift (eV; As 3d, Ga 2p and Zn 2p) from its own site in the perfect crystal, or for one of the defect's own atoms from its reference. The initial-state shifts of Ga are rough here, with the d shell frozen, which has moved them by up to 0.6 eV, or more than their size", "rows": ["Zn1 -0.529 -0.552 -0.536 +0.54 +0.75", "H2 0.529 0.552 0.536 -0.27 –", "As3 1.419 1.408 1.417 -0.23 +0.42", "As4 1.237 -1.679 -1.670 -0.69 -0.23", "As5 -1.665 -1.678 1.233 -0.69 -0.23", "As6 -1.662 1.219 -1.665 -0.69 -0.23", "Ga7 -0.246 2.688 2.699 +0.66 +0.05", "Ga8 2.700 2.687 -0.249 +0.66 +0.05", "Ga9 2.697 -0.264 2.694 +0.66 +0.06", "Ga10 -0.184 -3.083 -3.071 +0.66 -0.08", "Ga11 -3.067 -3.081 -0.188 +0.66 -0.08", "Ga12 -3.065 -0.200 -3.068 +0.66 -0.07", "Ga13 2.619 -3.071 -0.225 +0.67 -0.04", "Ga14 -0.222 -3.071 2.615 +0.67 -0.04", "Ga15 2.620 -0.235 -3.060 +0.67 -0.04", "Ga16 -0.221 2.603 -3.058 +0.67 -0.03"]}, "references": {"Zn_Ga(-1)": "One Zn lies on a 4-fold site of Ga, with 4 As at 2.44 Å."}, "primitive_cell_Å": ["2.8340 -2.8341 0.0000", "-2.8340 0.0000 -2.8340", "2.8340 2.8341 0.0000"], "supercell_matrix": [[3, 6, 3], [3, 0, 3], [3, 0, -3]], "nearest_image_Å": 17}, "run_times": ["r²SCAN relaxation in VASP, with core levels and a triplet's single point, 2 runs (216 to 217 atoms): 802 to 980 s each on 16 vCPUs (AMD EPYC, Intel Xeon).", "r²SCAN relaxation of the perfect cell in VASP, with core levels (216 atoms): 655 s on 16 vCPUs (AMD EPYC).", "r²SCAN single point in VASP, and its Bader charges in critic2, 3 runs (216 to 217 atoms): 823 to 976 s each on 16 vCPUs (AMD EPYC, Intel Xeon).", "r²SCAN single points without a core hole and with each, in VASP, from a semilocal warm-up, 3 runs (216 to 217 atoms): 895 to 1,727 s each on 16 vCPUs (AMD EPYC, Intel Xeon).", "HSE06 single point without a core hole, in VASP, from a semilocal warm-up, 3 runs (216 to 217 atoms): 1,531 to 2,607 s each on 16 vCPUs (AMD EPYC, Intel Xeon).", "HSE06 single point with a core hole, in VASP, from a semilocal warm-up, 5 runs (216 to 217 atoms): 1,662 to 2,720 s each on 16 vCPUs (AMD EPYC, Intel Xeon).", "PBEsol single points without a core hole and with each, in VASP, from a semilocal warm-up, 3 runs (216 to 217 atoms): 403 to 1,280 s each on 16 vCPUs (AMD EPYC).", "PBEsol single point without a core hole, in VASP, from a semilocal warm-up (216 atoms): 140 s on 16 vCPUs (Intel Xeon)."]}